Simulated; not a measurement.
{"formula": "Nb3VB7", "space_group": "Cmcm", "property": "optical response and colour of a metal", "method": {"name": "r²SCAN", "program": "dft", "known_error": "In our tests on 21 metals, its reflectance near 633 nm missed the measured one by 4 percentage points in the median, but by 19 to 28 in copper, TiN and AuAl₂, and in an earlier test by 38 in VN."}, "notes": ["The spectrum is that of independent particles, without local fields or spin–orbit coupling. The free electrons' damping isn't calculated, but taken as 0.1 eV. The transitions between bands are smeared by 0.1 eV, and their lifetimes, which would smooth peaks and dips, are left out.", "A reflectance is a flat surface's at normal incidence, and the colour is that of its mirror reflection in daylight. They and ε are means over polarisations. The film is free-standing and has that mean ε, and the sunlight is AM1.5G. The sphere is far smaller than the wavelength, and a value for a range is a mean over photon energy.", "The lowest plasmon is taken as the first energy at which ε₁ rises through zero with an ε₂ under 2, or under 5 if that zero is sharp. The strongest peak of energy loss can lie far higher. Over 8 eV ε₁ often grazes zero, so the plasmon can be many eV wide, and another zero could have counted. Its energy hasn't been tested against measurement."], "values": {"unscreened_plasma_energy_of_free_electrons_eV": 3.71, "least_unscreened_plasma_energy_over_polarisations_eV": 3.24, "polarisation_of_plasmon_and_onset": "along a", "lowest_plasmon_eV": 23.2, "interband_onset_eV": null, "reflectance_percent": {"450 nm": 52, "550 nm": 58, "633 nm": 59, "650 nm": 60}, "permittivity_at_633_nm": {"ε1": -4.1, "ε2": 23}, "interband_ε2": {"0.5 eV": 130, "0.75 eV": 78, "1 eV": 57, "1.25 eV": 40, "1.5 eV": 28, "2 eV": 22, "3 eV": 13, "5 eV": 9.9}, "plasmonic_quality_−ε1/ε2_at_633_nm": 0.18, "colour_CIELAB": {"L*": 81, "a*": -1, "b*": 5, "C*": 5}, "sunlight_absorbed_by_an_opaque_piece_percent": 36, "daylight_through_a_10_nm_film_percent": 21, "width_of_hyperbolic_range_eV": 0.0, "absorption_of_a_small_sphere_in_water_um2_per_um3": {"400 to 700 nm": 15, "700 to 1350 nm": 4.1}, "mean_interband_ε2_from_800_to_2500_nm": 61}, "structure": {"cell": {"a": 3.164, "b": 14.446, "c": 8.976}, "sites": [["Nb", "4c", 0, 0.248, 0.25], ["Nb", "8f", 0, 0.1073, 0.5516], ["V", "4c", 0, 0.0468, 0.25], ["B", "4c", 0, 0.4337, 0.25], ["B", "8f", 0, 0.2719, 0.5331], ["B", "8f", 0, 0.3655, 0.6508], ["B", "8f", 0, 0.4855, 0.5915]], "relaxed_in": "r²SCAN", "starting_structure": "a calculated one from the Alexandria database"}, "ground_state": {"method": "r²SCAN", "program": "dft", "energy_above_hull_meV_per_atom": 31, "magnetic_order": "none"}, "notes_on_the_results": {"notes": ["The free electrons' plasma energy is 3.71 eV (4.2 along a, 3.2 along b and 3.6 along c). The plasmon is given for light polarised along a, where the crystal conducts best. That polarisation's ε₁ first rises through zero at 2.92 eV, but with an ε₂ of 14 that is too damped to count as a plasmon. The lowest zero that is sharp, or has little loss, is the plasmon at 23.20 eV.", "For light polarised along a, the ε₂ of the transitions between bands is already over 1 at 0.3 eV, the lowest energy that is looked at, so no onset is given. A clear window, in which it stays under 1 just above the plasmon, is looked for only where the plasmon lies under 5 eV.", "At 633 nm, depending on the polarisation, it reflects 61% along a, 56% along b and 60% along c, a contrast of 5 points.", "The absorption of a small sphere of it in water has no strong, clear peak between 0.5 and 5 eV, but rises to 43 μm² per μm³ by 5 eV. The sphere's plasmon needs ε₁ near −3.5 and a small ε₂.", "From 5.96 eV to 7.15 eV, ε₁ is negative for one polarisation and positive for another, and that is the widest of several such stretches. But to count as hyperbolic it has to be larger in size than ε₂ in both, and no such range is 0.05 eV wide. Within that stretch it comes nearest at 7.04 eV, where ε is −0.57 + 9.0i along a, 0.46 + 9.0i along b and −0.37 + 8.7i along c."]}, "run_times": {"this_property": ["r²SCAN single point with independent-particle optics (22 atoms, 375 k-points, 186 bands, k·p interpolation between the k-points): 2.6 min on 16 vCPUs (Intel Xeon)."]}}